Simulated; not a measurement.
{"formula": "Ba2SiS4", "space_group": "Pnma", "property": "spin–orbit splittings at the band edges", "method": {"name": "r²SCAN with spin–orbit coupling", "program": "dft", "known_error": "In our tests on 11 semiconductors with no atom heavier than tellurium, r²SCAN's split-off energies were typically 5% under the measured ones (in Carrier and Wei, arXiv:cond-mat/0403409), while its gaps are usually too narrow, and its spin splittings have had only one test against measurement (Sakano et al., arXiv:1205.3005)."}, "notes": ["The bands, and so the gap, were made self-consistent with spin–orbit coupling, with no atom moved.", "The crystal has an inversion, which with time reversal keeps every level twofold, so no band's spins are split.", "Coordinates of k are in the reciprocal axes of the conventional cell.", "The remaining notes are on the crystal's structure and ground state.", "The gap in r²SCAN+rVV10 is typically 20 to 30% too narrow, by our tests."], "values": {"r²SCAN_gap_without_the_coupling_eV": 3.54, "r²SCAN_gap_with_the_coupling_eV": 3.54, "valence_top_at": "near k = (0.17, 0, 0)", "conduction_bottom_at": "near k = (0, 0, 0.08)", "valence_spin_splitting_meV": 0, "valence_spin_splitting_coefficient_α_eV_Å": 0, "conduction_spin_splitting_meV": 0, "conduction_spin_splitting_coefficient_α_eV_Å": 0}, "structure": {"cell": {"a": 8.924, "b": 6.758, "c": 12.035}, "sites": [["Ba", "4c", 0.0204, 0.25, 0.1709], ["Ba", "4c", 0.367, 0.25, 0.911], ["Si", "4c", 0.2677, 0.25, 0.5759], ["S", "4c", 0.003, 0.25, 0.9024], ["S", "4c", 0.1911, 0.25, 0.409], ["S", "8d", 0.1747, 0.5058, 0.6475]], "relaxed_in": "r²SCAN+rVV10", "starting_structure": "a calculated one from the Materials Project"}, "ground_state": {"method": "r²SCAN+rVV10", "program": "dft", "energy_above_hull_meV_per_atom": 0, "magnetic_order": "none"}, "notes_on_the_results": {"notes": ["Without the coupling, neither edge is a threefold level that lies clear of the other bands, so no split-off energy is given."]}, "run_times": {"this_property": ["r²SCAN single point (28 atoms, 18 k-points): 14 s on 4 vCPUs (AMD EPYC).", "r²SCAN single point (28 atoms, 48 k-points): 10 s on 16 vCPUs (AMD EPYC).", "r²SCAN single point with band energies, 3 runs (28 atoms, 18 k-points): from 9 s (bands at 27 k-points) to 18 s (bands at 45 k-points) on 16 vCPUs (AMD EPYC), summing to 38 s.", "r²SCAN+SOC single point with band energies (28 atoms, 18 k-points, with a search for the band edges over many further k-points): 44 s on 16 vCPUs (AMD EPYC).", "Together these used 25 vCPU-minutes."]}}